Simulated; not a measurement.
{"formula": "Zn2MoO4(TeO3)", "space_group": "P2_1", "property": "the gap and the moments in HISS, a hybrid with two range separations", "method": {"name": "a middle-range hybrid, starting from the crystal as relaxed in r²SCAN", "program": "dft", "run_in": "HISS", "in_general": "HISS has exact exchange only at middle range (Lucero et al., 2012). Spin–orbit coupling and zero-point motion are left out. Allowing for those, in our tests it usually beat HSE06 in main-group semiconductors above 1.5 eV (tetrahedral ones mostly within 0.3), copper and silver halides, and wide-gap ionic crystals, though there it stays too narrow. Narrower gaps were too wide, and transition-metal oxides' by up to 3 eV. The DFT code gives the levels and the moments, and our own scripts find the band edges among them.", "caveats": ["The authors of HISS fitted its three parameters partly to the band gaps of a small set of solids, and this crystal may have been among them."]}, "notes": ["The DFT code calculated the crystal as relaxed in r²SCAN, with no atom moved, in HISS, which has exact exchange only at middle range, on PBE: at most 36%, where two electrons are 0.8 Å apart, and none where they meet or are far apart."], "structure": {"cell": {"a": 5.163, "b": 8.43, "c": 7.267, "beta": 99.53}, "sites": [["Zn", "2a", 0.0233, 0, 0.2616], ["Zn", "2a", 0.4476, 0.176, 0.9859], ["Mo", "2a", 0.4227, 0.67, 0.4832], ["Te", "2a", 0.0141, 0.8886, 0.8574], ["O", "2a", 0.1882, 0.346, 0.954], ["O", "2a", 0.2057, 0.6972, 0.8689], ["O", "2a", 0.2212, 0.5204, 0.5522], ["O", "2a", 0.2454, 0.8484, 0.4473], ["O", "2a", 0.2522, 0.9891, 0.0487], ["O", "2a", 0.2872, 0.1935, 0.3453], ["O", "2a", 0.4966, 0.1096, 0.7337]], "relaxed_in": "r²SCAN", "starting_structure": "a measured one from the Crystallography Open Database"}, "values": {"band_gap_by_HISS_in_eV": 5.39, "excess_of_the_least_direct_gap_over_the_band_gap_by_HISS_in_eV": 0}, "notes_on_the_results": {"notes": ["Band gap (HISS): 5.39 eV, direct, at Γ. r²SCAN's own gap is 3.82 eV, from a point near k = (0, 0.33, 0) to Γ, and its least direct gap is 3.84 eV. Here k is in the reciprocal axes of the conventional cell."]}, "run_times": {"this_calculation": ["HISS single point with band energies (22 atoms, 20 k-points, bands at 7 k-points): 1.9 min on 16 vCPUs (AMD EPYC)."]}}